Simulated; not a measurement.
{"property": "binding energies and charge levels of a defect pair", "host": "zinc-blende InP", "formula": "InP", "space_group": "F-43m", "defect": "Si on a site of In next to Si on a site of In", "symbol": "Si_In–Si_In", "method": "The defects' values and the gaps are calculated by DFT, and not measured. The main ones are the hybrid HSE06's, with r²SCAN's beside them where those were obtained. The program is the DFT code, a plane-wave PAW code, at 420 eV, with one mean-value k-point in each supercell. In every functional the cell is held at r²SCAN's lattice, and the host's sites and the distances between them are r²SCAN's. At each charge r²SCAN relaxed many starts in the small cell (sites, bonds made or broken, spins and random moves), and the best of those in the main cell. HSE06 then relaxed the best few at the charges that might be stable, with further starts where a carrier might settle on one atom. In the main cell the lowest states' energies add r²SCAN's change from that k-point to a 2×2×2 mesh. Charged cells have Kumagai and Oba's correction (Phys. Rev. B 89, 195205), by our own code, with the static permittivity. Band edges are the perfect crystal's in the same functional, a hybrid's from a coarse mesh plus r²SCAN's change to a fine one, and they aren't shifted to the measured gap. As a check of the size, r²SCAN's lowest structures were relaxed again in the large cell. There is no spin–orbit coupling, dispersion term or vibrational energy. Each run's spin is collinear and fixed. Open shells with no net spin were tried only on dangling bonds in a covalent crystal, or where some moments had turned over by themselves. Holes on separate anions were mostly tried only with parallel spins, so their net spin is undecided.", "known_error": "Against 60 measured levels of pairs, most of them in Si and none a deep one in an oxide, this method's HSE06 missed by 0.09 eV on average and by at most 0.42, so close levels or spins may be in the wrong order, and 14 of the 60 came out metastable or at or beyond a band's edge. Against 18 measured binding energies HSE06 missed by 0.21 eV on average and by at most 0.74, nearly always binding too strongly. Other functionals' values weren't checked against measurements. Levels in wide-gap oxides and nitrides are probably less sure, since they move with the share of exact exchange. The large cell moved about 95% of r²SCAN's levels and bindings by 0.09 eV or less, though it tends to move a layered host's further. Searching 61 defects again, with three times the random moves, found a lower state in HSE06 for 5 of them, by 0.2 to 0.5 eV, and at 7 of 183 stable charges.", "definitions": "The two parts are nearest neighbours of their kinds of site, and an interstitial lies beside its partner or on an atom beside it. A binding energy is the separate parts' energy less the pair's, so it's positive where they attract. At a fixed charge the parts share it in the cheapest way that their counted states allow, which may leave a hole (h⁺) or an electron (e⁻) to the crystal. At a given Fermi level each has its own stable charge, and electrons come and go at that level. A neutral defect is the lowest of its neutral state and its charged ones with their carriers given to the crystal, at the band's edge or self-trapped. Each charge has the lowest sites, shape and spin that were found for it, so a level may join states on unlike sites. Levels are thermodynamic. Stable charges, structures and unlabelled values are HSE06's. A level at or just beyond an edge is of a localised state, and may lie inside the real gap, above all where HSE06's is too narrow. Another functional's values are for the same charges, from its own valence band, and may lie outside its own gap. They're left out where no such state was obtained in it, or its lowest isn't counted. A state isn't counted if a carrier has over 30% of its weight spread on the far half of the atoms, so shallow, hydrogen-like levels are missing, and such a donor or acceptor shows as charged across the gap. Nor is one in which the host breaks down at an extreme charge, by joining its anions with more holes than the parts bring or by further atoms leaving their sites, though most that have a milder charge's shape do count, as do most pairs with v_O at +2. Such states weren't searched in full. A state's energy is its cell's less the perfect cell's, with its electrons exchanged at the valence band's top and no reservoir for its atoms. Its nearest atoms are in Å from its middle. An atom's moment is the spin in its share of the cell, which can be a neighbour's dangling bond's. A small v is a vacancy.", "notes_with_values_in_HSE06_unless_they_name_another_method": [], "band_gap_eV": {"HSE06": 1.35, "r2SCAN": 1.03}, "binding_energies": {"at_fixed_charge": [{"reaction": "Si_In(+1) + Si_In(+1) → Si_In–Si_In(+2)", "binding_eV": {"HSE06": -0.41, "r2SCAN": -0.4, "r2SCAN_in_the_large_cell": -0.4}}], "by_fermi_level_in_HSE06": [{"fermi_level": "the valence band's top", "reaction": "Si_In(+1) + Si_In(+1) → Si_In–Si_In(+2)", "binding_eV": {"HSE06": -0.41}}, {"fermi_level": "mid-gap", "reaction": "Si_In(+1) + Si_In(+1) → Si_In–Si_In(+2)", "binding_eV": {"HSE06": -0.41}}, {"fermi_level": "the conduction band's bottom", "reaction": "Si_In(+1) + Si_In(+1) → Si_In–Si_In(+2)", "binding_eV": {"HSE06": -0.41}}], "between_neutral_defects_in_HSE06": {"binding_eV": {"HSE06": -0.41}, "with_their_carriers_in_the_crystal": ["Si_In–Si_In(+2)", "Si_In(+1)"]}, "further_apart_in_r2SCAN": {"charge": 2, "about": "Some pairings beyond nearest neighbours, on the nearest pair's kinds of site, each relaxed once at its spin, with no search. A negative energy means that it's bound more strongly.", "pairings": [{"sites_apart_Å": 5.91, "energy_above_the_nearest_pair_eV": {"r2SCAN": -0.24}}]}}, "stable_charges_in_HSE06": [2], "charge_transition_levels": [], "parts_alone": {"Si_In": {"stable_charges_in_HSE06": [1], "charge_transition_levels": []}}, "states": [{"method": "HSE06, with r²SCAN's change to the finer mesh in its energy", "charge": 2, "stable_for_fermi_levels_eV": [0.0, 1.35], "net_spin_μB": 0, "structure": "One Si lies on a 4-fold site of In, with 4 P at 2.30 to 2.39 Å. One Si lies on a 4-fold site of In, with 4 P at 2.30 to 2.39 Å. Those two atoms are 4.04 Å apart.", "energy_eV": {"HSE06": 9930.734}, "of_which_Kumagai_Oba_correction_eV": 0.229, "nearest_atoms": ["Si -1.43 0.00 1.43", "Si 1.43 0.00 -1.43", "P -2.81 1.30 0.13", "P 0.13 1.30 -2.81", "P -0.13 1.30 2.81", "P 2.81 1.30 -0.13", "P -2.75 -1.37 2.75", "P 2.75 -1.37 -2.75", "P 0.00 -1.27 0.00"]}, {"method": "HSE06, with r²SCAN's change to the finer mesh in its energy", "charge": 1, "stable_for_fermi_levels_eV": null, "net_spin_μB": 1, "structure": "One Si lies on a 4-fold site of In, with 4 P at 2.32 to 2.39 Å. One Si lies on a 4-fold site of In, with 4 P at 2.32 to 2.39 Å. Those two atoms are 4.20 Å apart. Its largest moments, in μB, are 0.17 on Si, 0.16 on Si and 0.13 on P.", "energy_eV": {"HSE06": 9932.208}, "of_which_Kumagai_Oba_correction_eV": 0.035}, {"method": "HSE06, with r²SCAN's change to the finer mesh in its energy", "charge": 0, "stable_for_fermi_levels_eV": null, "net_spin_μB": 0, "structure": "One Si lies on a 4-fold site of In, with 4 P at 2.33 to 2.40 Å. One Si lies on a 4-fold site of In, with 4 P at 2.33 to 2.38 Å. Those two atoms are 4.37 Å apart.", "energy_eV": {"HSE06": 9933.907}, "of_which_Kumagai_Oba_correction_eV": 0}], "search": {"charges_tried": [0, 1, 2, 3, 4], "r2SCAN_relaxations_in_the_small_cell": 226, "r2SCAN_relaxations_in_the_main_cell": 13, "HSE06_relaxations": 7}, "host_crystal": {"lattice": "relaxed in r²SCAN", "primitive_cell_Å": ["2.9536 -2.9536 0.0000", "-2.9536 0.0000 -2.9536", "2.9536 2.9536 0.0000"], "atoms_Å": ["In 0.0000 0.0000 0.0000", "P 1.4768 -1.4768 -1.4768"], "static_permittivity_in_r2SCAN_xx_yy_zz": [12.7, 12.7, 12.7], "supercells": {"small": {"atoms": 64, "nearest_image_Å": 11.8}, "main": {"atoms": 216, "nearest_image_Å": 17.7, "matrix": [[-3, -6, -3], [-3, 0, 3], [-3, 0, -3]], "k_point": [0.23, -0.23, -0.25]}, "large": {"atoms": 512, "nearest_image_Å": 23.6}}}, "run_times": ["search of many r²SCAN relaxations, four at a time, in the small cell, 7 runs (64 atoms): 1,013 to 1,187 s each on 16 vCPUs (AMD EPYC).", "r²SCAN relaxation, in the main cell, 15 runs: 4 to 12 s each on one H100.", "HSE06 band edges, in the primitive cell (2 atoms): 10 s on 32 vCPUs (AMD EPYC).", "r²SCAN band edges, in the primitive cell, 2 runs (2 atoms): 5 to 24 s each on 32 vCPUs (AMD EPYC).", "HSE06 relaxation, in the main cell, 8 runs: 12 to 32 s each on one H100.", "r²SCAN single point, in the main cell on 2×2×2 k-points, 11 runs: 8 to 16 s each on one H100.", "r²SCAN single point, in the main cell, 4 runs: 4 to 6 s each on one H100.", "r²SCAN relaxation, in the large cell, 3 runs: 12 to 34 s each on one H100."]}